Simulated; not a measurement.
{"formula": "FeTi5N6", "space_group": "C2/m", "property": "magnetic moments under pressure", "method": {"name": "r²SCAN, from cells of slightly less and more volume with the shape and atoms relaxed, at 0 K", "program": "dft", "known_error": "In our tests of r²SCAN on three strongly magnetic metals, the net moment's fall with pressure was within 12% of the measured one in two of them, but three times too small in YFe₂, and in 29 crystals whose d ln m/d ln V was 1 or more, another meta-GGA found no magnetic order in half, and typically differed by a factor of two in the rest."}, "notes": ["The remaining notes are on the crystal's structure and ground state.", "r²SCAN can give a metal moments that are too large, or that the real one lacks, and can choose the wrong order."], "caution": "The crystal's structure or ground state is in some doubt; see the notes after the results.", "values": {"log_moment_slope_with_log_volume": 0.19, "hydrostatic_bulk_modulus_GPa": 284}, "structure": {"cell": {"a": 5.184, "b": 8.972, "c": 5.185, "beta": 109.52}, "sites": [["Fe", "2a", 0, 0, 0], ["Ti", "2d", 0, 0.5, 0.5], ["Ti", "4g", 0, 0.3348, 0], ["Ti", "4h", 0, 0.1621, 0.5], ["N", "4i", 0.2547, 0, 0.7479], ["N", "8j", 0.2457, 0.3305, 0.7453]], "relaxed_in": "r²SCAN", "starting_structure": "a calculated one from the Alexandria database"}, "ground_state": {"method": "r²SCAN", "program": "dft", "energy_above_hull_meV_per_atom": 34, "magnetic_order": "ferromagnetic", "kind_of_order_is_decided_in_this_method": false}, "notes_on_the_results": {"notes": ["With 2% less and more volume (steps of 0.02 in ln V), and the shape and atoms relaxed, in the same magnetic order, the pressure changes by +5.91 and −5.43 GPa, which is a bulk modulus of 284 GPa. Each 1% of volume changes a by 0.34%, b by 0.33% and c by 0.33%, and the angles too.", "The integral of the spin density's size, which is 0.36 μB per atom, changes by −0.40% when squeezed and by +0.38% when stretched, so d ln m/d ln V is 0.19. The net moment changes by −0.008 and +0.007 μB per formula unit.", "The remaining notes are on the crystal's structure and ground state.", "The magnetic order is undecided, since the lowest states are too close to rank with confidence."]}, "run_times": {"this_property": ["r²SCAN relaxation in a fixed cell, 7 runs (12 atoms, 768 k-points, spin-polarised): from 20 s (2 steps) to 3.5 min (3 steps) on 16 vCPUs, summing to 9.8 min."]}}